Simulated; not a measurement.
{"formula": "Ba2Fe2O5", "space_group": "Imma", "property": "lattice thermal conductivity", "of": {"temperature_K": 300}, "method": {"name": "the phonons' Boltzmann equation with three-phonon, four-phonon and isotope scattering but none by spins, and wave-like tunnelling between branches, on forces from r²SCAN+U", "program": "The DFT code, phono3py 4.13 and FourPhonon 1.3, with our own scripts for the force constants", "known_error": "In our test of r²SCAN near 300 K on 7 crystals with such strongly damped phonons, it was typically a factor of 1.4 from the measured value, and mostly too low. None of those was a metal or a magnet, or held hydrogen."}, "notes": ["The crystal is taken as perfectly ordered, and any mixing of its elements on one kind of site, as in a solid solution, would usually lower the conductivity, and greatly if their masses differ widely.", "The conductivity is a mean over directions, for the perfect lattice as it is at 0 K, whether or not that survives to this temperature.", "The force constants were fitted to the forces in 40 randomly displaced supercells, with Born charges found by perturbation theory with PBEsol+U, on the crystal as relaxed in that, with a U of 3.5 eV on Fe.", "The forces are those of the antiferromagnetic state that was calculated, at 0 K. Heat that the spins carry is left out, and so is their scattering of phonons. That scattering would lower the lattice's part, above all where the spins are disordered. In our test at 300 K, MnF₂, MnO and MnTe, and NiO and Fe₂O₃ with a U, came out at 0.7 to 1.4 times their measured conductivities, but Cr₂O₃ at 3.4 times.", "The strongest bonds set the cubic forces' share, which says little of a loosely held atom.", "The carriers' medians are weighted by the heat that each mode carries, and that of the free path needn't be the product of the other two. These medians follow whichever modes still carry the heat, so more scattering can raise them.", "Branches are counted from the lowest at each wavevector.", "The phonons' mesh has 378 wavevectors, and a listed mode's share of the heat is that of all its equivalent wavevectors together. The modes nearest Γ also stand for the longer waves that the mesh misses, so their shares, and those of the lowest frequencies, depend on the mesh.", "Tunnelling between branches is in the conductivity, and is left out of the shares of the heat and of the medians.", "An element's sites are numbered in the order in which the structure lists them.", "The heat capacity and the diffusivity too are the vibrations' alone.", "Wavevectors q are in the reciprocal axes of the conventional cell. After ≡ comes the shortest equivalent one.", "The remaining notes are on the crystal's structure and ground state.", "In our tests on oxides, the gap in r²SCAN with a U missed measured ones by 0.5 eV on average, and was about as often too wide as too narrow.", "r²SCAN+U can choose the wrong magnetic order, or give one to a crystal that really has none."], "caution": "Some of these results are doubtful; see the notes after them.", "values": {"conductivity_W_per_m_K": 2.0, "conductivity_by_axis_W_per_m_K": {"a": 2.8, "b": 1.5, "c": 1.8}, "isotopically_pure_conductivity_W_per_m_K": 2.0, "conductivity_in_100_nm_grains_W_per_m_K": 1.7, "conductivity_by_axis_within_one_100_nm_grain_W_per_m_K": {"a": 2.4, "b": 1.3, "c": 1.5}, "frequency_below_which_heat_is_carried_in_100_nm_grains_cm-1": {"50%": 79, "90%": 375}, "percent_of_heat_by_the_lowest_three_branches_in_100_nm_grains": 50, "lattice_thermal_diffusivity_mm2_per_s": 0.86, "isochoric_heat_capacity_MJ_per_m3_K": 2.37, "heat_carriers": {"median_free_path_nm": 8.2, "median_speed_km_per_s": 2.8, "median_lifetime_ps": 3.1, "percent_of_heat_capacity_that_carries_half_the_heat": 0.82}, "frequency_below_which_heat_is_carried_cm-1": {"50%": 54, "90%": 343}, "percent_of_heat_by_frequency_cm-1": {"0 to 50": 43, "50 to 100": 21, "100 to 150": 8, "150 to 200": 6, "200 to 250": 5, "250 to 300": 4, "300 to 350": 3, "350 to 400": 3, "400 to 450": 2, "450 to 500": 0, "over 500": 5}, "percent_of_heat_by_branch": {"1": 13, "2": 28, "3": 18, "4": 2, "5": 1, "6": 1, "7 to 54": 37}, "modes_that_carry_the_most_heat": [{"branch": 3, "at": "q = (1/9, 0, 0)", "equivalent_wavevectors": 2, "frequency_cm-1": 38, "speed_km_per_s": 5.7, "lifetime_ps": 18, "percent_of_heat": 4.8}, {"branch": 2, "at": "q = (1/9, 0, 1/7)", "equivalent_wavevectors": 4, "frequency_cm-1": 35, "speed_km_per_s": 3.3, "lifetime_ps": 23, "percent_of_heat": 4.5}, {"branch": 2, "at": "q = (1/9, 0, 0)", "equivalent_wavevectors": 2, "frequency_cm-1": 21, "speed_km_per_s": 3.3, "lifetime_ps": 48, "percent_of_heat": 4.4}, {"branch": 2, "at": "q = (0, 1/3, 0)", "equivalent_wavevectors": 2, "frequency_cm-1": 24, "speed_km_per_s": 3.2, "lifetime_ps": 40, "percent_of_heat": 4.1}, {"branch": 3, "at": "q = (0, 0, 1/7)", "equivalent_wavevectors": 2, "frequency_cm-1": 46, "speed_km_per_s": 5.3, "lifetime_ps": 10, "percent_of_heat": 3.5}, {"branch": 2, "at": "q = (1/9, 1/3, 1/7)", "equivalent_wavevectors": 8, "frequency_cm-1": 42, "speed_km_per_s": 3.1, "lifetime_ps": 11, "percent_of_heat": 3.2}, {"branch": 3, "at": "q = (1/9, 1/3, 0)", "equivalent_wavevectors": 4, "frequency_cm-1": 54, "speed_km_per_s": 5.2, "lifetime_ps": 6.2, "percent_of_heat": 2.8}, {"branch": 2, "at": "q = (0, 1/3, 1/7)", "equivalent_wavevectors": 4, "frequency_cm-1": 32, "speed_km_per_s": 2.8, "lifetime_ps": 13, "percent_of_heat": 1.9}], "heat_capacity_weighted_anharmonic_linewidth_percent_of_frequency": 7.1, "cubic_forces_at_classical_thermal_displacements_percent_of_harmonic": 17, "four_phonon_percent_of_heat_carrying_phonons_scattering": 15, "tunnelling_percent_of_conductivity": 26}, "structure": {"cell": {"a": 5.795, "b": 15.535, "c": 5.885}, "sites": [["Ba", "8h", 0, 0.1163, 0.5003], ["Fe", "4a", 0, 0, 0], ["Fe", "4e", 0, 0.25, 0.0528], ["O", "4c", 0.25, 0.25, 0.25], ["O", "8g", 0.25, 0.0078, 0.25], ["O", "8h", 0, 0.1375, 0.9451]], "relaxed_in": "r²SCAN+U (U = 2.5 eV on Fe)", "starting_structure": "a calculated one from the Materials Project"}, "ground_state": {"method": "r²SCAN+U", "program": "dft", "energy_above_hull_meV_per_atom": 22, "magnetic_order": "antiferromagnetic"}, "notes_on_the_results": {"notes": ["The conductivity would be 15% higher without four-phonon scattering, and 1% lower in the relaxation-time approximation.", "Our own correction for the longest sound waves, which phono3py's mesh samples poorly, gives 11% of the conductivity.", "The grains' walls are taken to scatter every phonon. The conductivity in grains includes 0.54 W/(m K) of tunnelling, which was calculated again with the walls' scattering added to the modes' widths. The values by axis within one grain include tunnelling.", "Tunnelling isn't calculated again for the mean values without four-phonon scattering and with one isotope of each element, but is held at 0.54 W/(m K).", "By the fitted force constants, the lowest optical mode at Γ is 88 cm⁻¹, with 95% of its kinetic energy on O (86% on O1); and the lowest mode of the waves that double the cell, at the zone-boundary point q = (0, 0, 1) ≡ (0, 1, 0), is 49 cm⁻¹, moving the atoms mostly along c, with 65% of its kinetic energy on Ba, 18% on O (10% on O3) and 16% on Fe (15% on Fe1). A mode can be low because its atoms are heavy, so these shares needn't show which atom is held most loosely.", "At 300 K its phonons are strongly damped. Heat then also shifts their frequencies, which is left out, and can change the value by a third or more.", "A separate calculation of its harmonic spectrum, by frozen waves, found no imaginary mode at its own wavevectors.", "The remaining notes are on the crystal's structure and ground state.", "The crystal's relaxation began in space group Ima2 with 18 atoms in the primitive cell, and ended within 0.03 Å of the higher symmetry of space group Imma.", "The crystal lies 22 meV per atom above another structure of this formula, one from the Materials Project in space group P2_1/c."]}, "run_times": {"this_property": ["Drawing of randomly displaced supercells: 2 s on 4 vCPUs (AMD EPYC).", "r²SCAN+U single point, 44 runs (spin-polarised): from 14 s (108 atoms, 2 k-points) to 2.1 min (180 atoms, 4 k-points) on 16 vCPUs (AMD EPYC), summing to 39 min.", "PBEsol+U single point (36 atoms, 18 k-points, spin-polarised): 28 s on 4 vCPUs (AMD EPYC).", "PBEsol+U relaxation, 2 runs (36 atoms, spin-polarised): 30 s (18 k-points, 7 steps) and 34 s (80 k-points, 2 steps) on 16 vCPUs (AMD EPYC).", "PBEsol+U single point with band energies, 3 runs (36 atoms, 80 k-points, spin-polarised): from 50 s (bands at 13 k-points) to 85 s (bands at 48 k-points) on 16 vCPUs (AMD EPYC), summing to 3.4 min.", "PBEsol+U DFPT permittivity and Born charges with their ground state (36 atoms, 32 k-points, further k-points of its own for the field's response, spin-polarised): 2.4 min on 16 vCPUs (AMD EPYC).", "phono3py and FourPhonon, phonon Boltzmann transport with three-phonon scattering and randomly sampled four-phonon processes, after a fit of force constants to given forces (18 atoms, 378 three-phonon q-points): 3.9 min on 16 vCPUs (AMD EPYC).", "Together these used 13 vCPU-hours."]}}